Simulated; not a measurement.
{"formula": "Li3In(BO3)2", "space_group": "P2_1/c", "property": "Bader charges", "method": {"name": "r²SCAN, with Bader's analysis of the density", "program": "our DFT code", "known_error": "In our tests on over 100 crystals, our DFT code's and VASP's mean charges of an element differed by 0.01 e in the median, and by about 0.3 e at most, in perchlorates, where our DFT code's match a calculation with all the electrons."}, "notes": ["Sites are numbered by element in the order of the structure's list, and are given only where an element's atoms differ by 0.05 e or more.", "A Bader charge is not an oxidation state: in a salt it's usually smaller, and in an alloy it also counts how the atoms share the space.", "Our own script averages the atoms' charges, and gives any maximum of the density on a bond between two like atoms of a non-metal or metalloid to those atoms.", "The remaining notes are on the crystal's structure and ground state.", "The gap in r²SCAN is typically 20 to 30% too narrow, by our tests."], "values": {"mean_charges_e": {"Li": 0.9, "In": 1.98, "B": 2.41, "O": -1.58}, "charges_of_unlike_sites_e": {"O1": -1.55, "O2": -1.55, "O3": -1.68, "O4": -1.59, "O5": -1.54, "O6": -1.59}, "mean_basin_volumes_Å3": {"Li": 3.1, "In": 12.5, "B": 1.5, "O": 15.3}}, "structure": {"cell": {"a": 5.179, "b": 8.94, "c": 11.277, "beta": 116.64}, "sites": [["Li", "4e", 0.0171, 0.0234, 0.1765], ["Li", "4e", 0.0492, 0.6591, 0.8802], ["Li", "4e", 0.4152, 0.0119, 0.5911], ["In", "4e", 0.4678, 0.6679, 0.6224], ["B", "4e", 0.0456, 0.1731, 0.3805], ["B", "4e", 0.4628, 0.1711, 0.1306], ["O", "4e", 0.1028, 0.185, 0.8468], ["O", "4e", 0.1812, 0.656, 0.0872], ["O", "4e", 0.2061, 0.0514, 0.3815], ["O", "4e", 0.3169, 0.6671, 0.4078], ["O", "4e", 0.3276, 0.0424, 0.1377], ["O", "4e", 0.3745, 0.196, 0.6638]], "relaxed_in": "r²SCAN", "starting_structure": "a measured one from the Crystallography Open Database"}, "ground_state": {"method": "r²SCAN", "program": "our DFT code", "energy_above_hull_meV_per_atom": 5, "magnetic_order": "none"}, "run_times": {"this_property": ["Our DFT code, r²SCAN single point with Bader charges (48 atoms, 90 k-points): 27 s on 16 vCPUs (AMD EPYC)."]}}